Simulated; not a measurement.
{"subject": "Diffusion of N along the Σ7 (321)[-111] symmetric tilt boundary of W (bcc)", "series": ["Solutes and the host's own atoms diffusing along the Σ7 (321)[-111] symmetric tilt boundary of W (bcc), in which the moving element changes", "Diffusion of N along grain boundaries of W (bcc), in which the boundary changes", "Diffusion of N along the Σ7 (321)[-111] symmetric tilt boundary of metals, in which the host changes"], "method": "Plane-wave PAW r²SCAN, at a cutoff of 510 eV, with no spin–orbit coupling, zero-point energy, tunnelling or entropy. The periodic cell has 150 sites and one defect, 9.4 Å from its images. Its size is fixed, as are the atoms at its second boundary, 13.0 Å away. The perfect crystal's cell has 128 sites, and meshes that are about as dense. A learned potential proposed the defect's forms and the hops between them, some of several atoms at once, within about 4.5 Å of the boundary. An optimiser of ours then relaxed on r²SCAN's forces the forms that might be lowest, and the forms and saddles of the lowest routes, aiming at 0.03 eV/Å, on 4 k-points and with a Gaussian smearing of 0.25 eV. Those runs had no spin. Hops in which atoms pass from site to site in a ring round the cell were left out. Each relaxed hop was traced from end to end, in steps that move no atom by more than about 1 Å, so a short one may have no points but its ends and its top. No frequencies were calculated. Each energy is a single point on 26 k-points, with a search for lower electronic states, extrapolated from a smearing of 0.15 eV. There the program solves a few k-points and interpolates to the rest, and the search's trials take a coarser mesh. The other methods are such single points on r²SCAN's deciding structures, on 26 k-points, scaled to their own volume of W: PBEsol (480 eV, lengths × 0.9952) and RPBE (480 eV, lengths × 1.0091). Lengths, charges and moments are r²SCAN's. A route is a chain of hops that carries N on without end, at least partly along the named direction, and its migration barrier is its highest point over that defect's lowest form. Each activation energy counts from the lowest state in its own cell, so where the boundary binds the mover it can have a higher one than the crystal and still carry more. An activation energy adds the cost of forming that defect from the lowest state of N in the same cell, with the host's atoms taken from or given to the perfect crystal. N was made to travel only as an interstitial.", "known_errors": "In random cases without a gap, a second search, twice as hard and on another potential, changed the easiest direction's value by 0.03 eV on average (2% of the mean value), and by over 0.1 eV in 4 of 32, and the other direction's by 0.02 eV on average (1% of the mean value), and by over 0.1 eV in 3 of 32. In tests, mostly of metals' grain boundaries, a new search in a cell of about twice the area changed the easiest direction's value by 0.15 eV on average (8% of the mean value), and by over 0.1 eV in 7 of 12, and the other direction's by 0.13 eV on average (6% of the mean value), and by over 0.1 eV in 3 of 11. One ordered boundary or interface at 0 K isn't a real one, which is more disordered and has many routes.", "lab_check": "This sort missed its lab check, of activation energies in metals. Differences between guests in one metal were off by 0.41 eV, or 148% of their measured size. Differences between metals' self-diffusion were off by 0.50 eV, or 54% of their measured size. Most guests' measurements are of the triple product, which includes segregation, and were compared with the route's top over the guest in the perfect crystal. The median of three of our higher-energy boundaries stood for a polycrystal. Each was taken in its easiest direction, though a real polycrystal needs the harder ones too.", "clean_boundary": {"method": "r²SCAN", "crystal": "bcc", "sigma": 7, "disorientation_deg": 38.21, "energy_J_m2": 2.531, "excess_volume_A": 0.29, "work_of_separation_J_m2": 5.1, "roomiest_hole_radius_A": 2.1, "roomiest_hole_radius_in_the_bulk_A": 1.77, "repeat_in_coincidence_cells": 1, "found_by": "A search of 3,081 trials on interatomic potentials, ranked by the learned PET-MAD, varied the grains' slide, the boundary's number of atoms and its repeat, at the crystal's composition. r²SCAN relaxed the lowest candidates, and this is the lowest of those that ended soundly, or the simplest that ties with it."}, "in_the_perfect_crystal": [{"defect": "N on a site", "searched": {"PET-MAD": {"starts": 5, "forms": 1}, "r²SCAN": {"forms": 1}}, "forms": [{"form": "A", "N": {"neighbours_A": {"W": [2.04, 2.14, 2.14, 2.14, 2.15]}, "next_atom_beyond_those_A": 3.46, "Voronoi_volume_A3": 13.1, "from_the_nearest_W_site_A": 1.36, "Bader_charge_e": -1.5}, "over_the_lowest_form_eV": {"r²SCAN": 0.0}}], "lowest_form_over_the_lowest_state_of_N_here_eV": {"r²SCAN": 0.93, "PBEsol": 0.8, "RPBE": 0.73}}, {"defect": "N as an interstitial", "searched": {"PET-MAD": {"starts": 18, "forms": 1, "paths": 9}, "r²SCAN": {"forms": 1, "paths": 1}}, "forms": [{"form": "A", "N": {"neighbours_A": {"W": [1.91, 1.91, 2.21, 2.21, 2.21, 2.21]}, "next_atom_beyond_those_A": 3.56, "Voronoi_volume_A3": 9.4, "Bader_charge_e": -1.66}, "over_the_lowest_form_eV": {"r²SCAN": 0.0}}], "lowest_form_over_the_lowest_state_of_N_here_eV": {"r²SCAN": 0.0, "PBEsol": 0.0, "RPBE": 0.0}, "main_hops": [{"hop": 1, "between_forms": ["A", "A"], "atoms_that_move_A": [["N", 1.59]], "N_at_the_top": {"neighbours_A": {"W": [1.95, 1.95, 1.95, 1.95]}, "next_atom_beyond_those_A": 2.89, "Voronoi_volume_A3": 10.0, "Bader_charge_e": -1.54}, "top_over_its_two_ends_eV": {"r²SCAN": [0.82, 0.82]}, "top_over_the_lowest_form_eV": {"r²SCAN": 0.82}}], "lowest_route_in_any_direction": {"hops_in_a_repeat": 2, "repeat_A": 3.17, "highest_hop": 1, "migration_barrier_eV": {"r²SCAN": 0.82, "PBEsol": 0.76, "RPBE": 0.68}}}], "at_the_boundary": [{"defect": "N on a site", "searched": {"PET-MAD": {"starts": 26, "forms": 10}, "r²SCAN": {"forms": 3}}, "forms": [{"form": "A", "N": {"height_A": 0.76, "neighbours_A": {"W": [2.15, 2.18, 2.19, 2.2, 2.25, 2.47]}, "next_atom_beyond_those_A": 3.4, "Voronoi_volume_A3": 12.6, "from_the_nearest_W_site_A": 1.66, "Bader_charge_e": -1.52}, "over_the_lowest_form_eV": {"r²SCAN": 0.0}}, {"form": "B", "N": {"height_A": 0.88, "neighbours_A": {"W": [2.03, 2.05, 2.07, 2.09, 2.19]}, "next_atom_beyond_those_A": 3.32, "Voronoi_volume_A3": 12.6, "from_the_nearest_W_site_A": 1.75, "Bader_charge_e": -1.55}, "over_the_lowest_form_eV": {"r²SCAN": 0.11}}], "lowest_form_over_the_lowest_state_of_N_here_eV": {"r²SCAN": 1.6, "PBEsol": 1.55, "RPBE": 1.52}}, {"defect": "N as an interstitial", "searched": {"PET-MAD": {"starts": 130, "forms": 39, "paths": 363}, "r²SCAN": {"forms": 9, "paths": 15, "further_tops_looked_at": 15}}, "forms": [{"form": "A", "N": {"height_A": 0.73, "neighbours_A": {"W": [2.02, 2.03, 2.1, 2.13, 2.2]}, "next_atom_beyond_those_A": 3.12, "Voronoi_volume_A3": 11.5, "Bader_charge_e": -1.53}, "over_the_lowest_form_eV": {"r²SCAN": 0.0}}, {"form": "B", "N": {"height_A": 0.34, "neighbours_A": {"W": [2.0, 2.02, 2.06, 2.26, 2.33]}, "next_atom_beyond_those_A": 3.26, "Voronoi_volume_A3": 12.2, "Bader_charge_e": -1.52}, "over_the_lowest_form_eV": {"r²SCAN": 0.06}}, {"form": "C", "N": {"height_A": 0.34, "neighbours_A": {"W": [2.08, 2.1, 2.13, 2.32, 2.39, 2.55]}, "next_atom_beyond_those_A": 3.09, "Voronoi_volume_A3": 12.0, "Bader_charge_e": -1.49}, "over_the_lowest_form_eV": {"r²SCAN": 0.08}}, {"form": "D", "N": {"height_A": 0.89, "neighbours_A": {"W": [2.05, 2.07, 2.09, 2.16, 2.32]}, "next_atom_beyond_those_A": 3.02, "Voronoi_volume_A3": 11.8, "Bader_charge_e": -1.53}, "over_the_lowest_form_eV": {"r²SCAN": 0.13}}, {"form": "E", "N": {"height_A": 0.74, "neighbours_A": {"W": [2.04, 2.07, 2.09, 2.1, 2.17, 2.2]}, "next_atom_beyond_those_A": 3.27, "Voronoi_volume_A3": 9.5, "Bader_charge_e": -1.67}, "over_the_lowest_form_eV": {"r²SCAN": 0.14}}, {"form": "F", "N": {"height_A": 0.76, "neighbours_A": {"W": [1.99, 2.0, 2.03, 2.25, 2.47]}, "next_atom_beyond_those_A": 3.2, "Voronoi_volume_A3": 12.3, "Bader_charge_e": -1.51}, "over_the_lowest_form_eV": {"r²SCAN": 0.45}}, {"form": "G", "N": {"height_A": 0.12, "neighbours_A": {"W": [1.93, 1.98, 2.09, 2.15, 2.16]}, "next_atom_beyond_those_A": 2.58, "Voronoi_volume_A3": 9.9, "Bader_charge_e": -1.59}, "over_the_lowest_form_eV": {"r²SCAN": 1.03}}, {"form": "H", "N": {"height_A": 0.55, "neighbours_A": {"W": [1.88, 1.88, 2.08, 2.1, 2.16]}, "next_atom_beyond_those_A": 3.26, "Voronoi_volume_A3": 10.4, "Bader_charge_e": -1.59}, "over_the_lowest_form_eV": {"r²SCAN": 2.32}}], "lowest_form_over_the_lowest_state_of_N_here_eV": {"r²SCAN": 0.0, "PBEsol": 0.0, "RPBE": 0.0}, "main_hops": [{"hop": 1, "between_forms": ["D", "B"], "atoms_that_move_A": [["N", 1.54]], "N_at_the_top": {"height_A": 0.34, "neighbours_A": {"W": [2.01, 2.05, 2.09, 2.16]}, "next_atom_beyond_those_A": 2.84, "Voronoi_volume_A3": 12.5, "Bader_charge_e": -1.47}, "top_over_its_two_ends_eV": {"r²SCAN": [0.16, 0.22]}, "top_over_the_lowest_form_eV": {"r²SCAN": 0.29}}, {"hop": 2, "between_forms": ["F", "B"], "atoms_that_move_A": [["N", 0.91]], "N_at_the_top": {"height_A": 0.76, "neighbours_A": {"W": [1.99, 2.0, 2.03, 2.25, 2.47]}, "next_atom_beyond_those_A": 3.2, "Voronoi_volume_A3": 12.3, "Bader_charge_e": -1.51}, "top": "Its higher end, as no barrier was found between the two.", "top_over_its_two_ends_eV": {"r²SCAN": [0.0, 0.39]}, "top_over_the_lowest_form_eV": {"r²SCAN": 0.45}}, {"hop": 3, "between_forms": ["F", "D"], "atoms_that_move_A": [["N", 0.94]], "N_at_the_top": {"height_A": 0.78, "neighbours_A": {"W": [1.98, 2.0, 2.06, 2.31]}, "next_atom_beyond_those_A": 2.69, "Voronoi_volume_A3": 12.5, "Bader_charge_e": -1.47}, "top_over_its_two_ends_eV": {"r²SCAN": [0.12, 0.44]}, "top_over_the_lowest_form_eV": {"r²SCAN": 0.57}}, {"hop": 4, "between_forms": ["B", "E"], "atoms_that_move_A": [["N", 1.97]], "N_at_the_top": {"height_A": 0.61, "neighbours_A": {"W": [1.97, 1.99, 2.11, 2.2, 2.43, 2.51]}, "next_atom_beyond_those_A": 3.07, "Voronoi_volume_A3": 10.9, "Bader_charge_e": -1.56}, "top_over_its_two_ends_eV": {"r²SCAN": [0.72, 0.64]}, "top_over_the_lowest_form_eV": {"r²SCAN": 0.78}}, {"hop": 5, "between_forms": ["G", "E"], "atoms_that_move_A": [["N", 1.56]], "N_at_the_top": {"height_A": 0.31, "neighbours_A": {"W": [1.97, 1.99, 2.12, 2.14, 2.52, 2.55, 2.57]}, "next_atom_beyond_those_A": 3.05, "Voronoi_volume_A3": 10.1, "Bader_charge_e": -1.52}, "top_over_its_two_ends_eV": {"r²SCAN": [0.38, 1.27]}, "top_over_the_lowest_form_eV": {"r²SCAN": 1.41}}, {"hop": 6, "between_forms": ["H", "G"], "atoms_that_move_A": [["N", 1.23]], "N_at_the_top": {"height_A": 0.34, "neighbours_A": {"W": [1.92, 1.95, 1.95, 2.12, 2.42]}, "next_atom_beyond_those_A": 2.82, "Voronoi_volume_A3": 10.5, "Bader_charge_e": -1.56}, "top_over_its_two_ends_eV": {"r²SCAN": [0.12, 1.41]}, "top_over_the_lowest_form_eV": {"r²SCAN": 2.44}}, {"hop": 7, "between_forms": ["A", "H"], "atoms_that_move_A": [["N", 1.7]], "N_at_the_top": {"height_A": 0.56, "neighbours_A": {"W": [1.87, 1.87, 2.11, 2.12]}, "next_atom_beyond_those_A": 2.54, "Voronoi_volume_A3": 11.2, "Bader_charge_e": -1.54}, "top_over_its_two_ends_eV": {"r²SCAN": [2.47, 0.15]}, "top_over_the_lowest_form_eV": {"r²SCAN": 2.47}}], "lowest_route_along_[-111]": {"hops_in_a_repeat": 3, "repeat_A": {"[-111]": 2.74, "[1-45]": 0.0}, "highest_hop": 3, "migration_barrier_eV": {"r²SCAN": 0.57, "PBEsol": 0.6, "RPBE": 0.52}}, "lowest_route_along_[1-45]": {"hops_in_a_repeat": 6, "repeat_A": {"[-111]": 4.57, "[1-45]": 6.85}, "highest_hop": 7, "migration_barrier_eV": {"r²SCAN": 2.47, "PBEsol": 2.54, "RPBE": 2.3}}}], "result": {"in the perfect crystal": {"carried_in_r²SCAN_by": "N as an interstitial", "activation_energy_eV": {"r²SCAN": 0.82, "PBEsol": 0.76, "RPBE": 0.68}}, "along [-111]": {"carried_in_r²SCAN_by": "N as an interstitial", "activation_energy_eV": {"r²SCAN": 0.57, "PBEsol": 0.6, "RPBE": 0.52}}, "along [1-45]": {"carried_in_r²SCAN_by": "N as an interstitial", "activation_energy_eV": {"r²SCAN": 2.47, "PBEsol": 2.54, "RPBE": 2.3}}, "segregation_energy_eV_negative_if_bound": {"r²SCAN": -2.3, "PBEsol": -2.25, "RPBE": -2.14}, "easiest_top_over_the_lowest_state_in_the_perfect_crystal_eV": {"r²SCAN": -1.73, "PBEsol": -1.66, "RPBE": -1.62}, "easiest_direction_less_the_perfect_crystal_eV": {"r²SCAN": -0.25, "PBEsol": -0.17, "RPBE": -0.16}, "agreement": "The methods agree on the sign. In r²SCAN, PBEsol and RPBE the activation energy is lower along the boundary. They span 0.09 eV, or 36% of the largest.", "with_the_segregation_energy_counted": {"about": "That difference plus the segregation energy is the change in the activation energy of the flux of N, while it's dilute and in equilibrium with the perfect crystal. A strongly bound one soon fills its sites, and then gains less.", "easiest_direction_less_the_perfect_crystal_eV": {"r²SCAN": -2.55, "PBEsol": -2.42, "RPBE": -2.3}, "agreement": "The methods agree on the sign. In r²SCAN, PBEsol and RPBE that flux has a lower activation energy along the boundary. They span 0.25 eV, or 10% of the largest."}, "log10_rates": {"about": "The common logarithm of (kT/h) exp(−E/kT), per second, with that activation energy as E. The prefactor is assumed, and entropies and correlation are left out, so it may be off by a few powers of ten.", "at_100_C": {"easiest direction": {"r²SCAN": 5.2, "PBEsol": 4.8, "RPBE": 5.9, "spread": 1.1}, "perfect crystal": {"r²SCAN": 1.8, "PBEsol": 2.6, "RPBE": 3.7, "spread": 1.9}}, "at_400_C": {"easiest direction": {"r²SCAN": 8.9, "PBEsol": 8.7, "RPBE": 9.3, "spread": 0.6}, "perfect crystal": {"r²SCAN": 7.0, "PBEsol": 7.5, "RPBE": 8.1, "spread": 1.1}}}}, "structures": {"of": "N as an interstitial, at the boundary, relaxed in r²SCAN", "cell_A": [[7.3185, 6.8458, 0.0], [-6.4037, 6.8458, 0.0], [0.0, 0.0, 25.9923]], "boundary_at_z_A": 13.0, "symbols": "W W W W W W W W W W W W W W W W W W W W W W W W W W W W W W W W W W W W W W W W W W W W W W W W W W W W W W W W W W W W W W W W W W W W W W W W W W W W W W W W W W W W W W W W W W W W W W W W W W W W W W W W W W W W W W W W W W W W W W W W W W W W W W W W W W W W W W W W W W W W W W W W W W W W W W N", "lowest_form_A": [[-3.21, 8.04, 0.61], [-1.44, 10.57, 1.1], [-2.21, 8.12, 24.26], [-2.31, 12.56, 25.34], [0.45, 1.2, 0.61], [2.22, 3.72, 1.1], [1.45, 1.27, 24.26], [1.35, 5.72, 25.34], [-0.47, 8.04, 0.61], [1.3, 10.57, 1.1], [0.53, 8.12, 24.26], [0.43, 12.56, 25.34], [2.28, 8.04, 0.61], [4.05, 10.57, 1.1], [3.28, 8.12, 24.26], [3.18, 12.56, 25.34], [5.02, 8.04, 0.61], [6.79, 10.57, 1.1], [6.02, 8.12, 24.26], [5.92, 12.56, 25.34], [-2.32, 12.93, 2.15], [-2.31, 8.57, 3.01], [-3.24, 10.98, 3.77], [-4.15, 13.43, 4.67], [-1.4, 9.03, 5.51], [-2.32, 11.46, 6.33], [-2.31, 7.07, 7.19], [-3.22, 9.51, 8.06], [-4.14, 11.94, 8.85], [-1.37, 7.56, 9.72], [-2.2, 9.92, 10.64], [-3.25, 12.37, 11.28], [-3.15, 7.96, 12.32], [-2.25, 12.58, 13.65], [-4.11, 10.01, 14.03], [-3.18, 7.62, 15.15], [-3.2, 11.99, 16.01], [-2.27, 9.57, 16.77], [-1.34, 7.12, 17.68], [-4.09, 11.51, 18.52], [-3.17, 9.07, 19.34], [-3.18, 13.46, 20.2], [-2.26, 11.01, 21.08], [-1.34, 8.59, 21.85], [-4.1, 12.95, 22.74], [-3.21, 10.55, 23.71], [1.34, 6.08, 2.15], [1.35, 1.72, 3.02], [0.42, 4.14, 3.77], [-0.49, 6.58, 4.67], [2.26, 2.18, 5.51], [1.34, 4.61, 6.33], [1.35, 0.22, 7.19], [0.44, 2.66, 8.06], [-0.48, 5.08, 8.84], [2.29, 0.7, 9.72], [1.42, 3.11, 10.69], [0.35, 5.6, 11.25], [0.48, 1.1, 12.33], [1.35, 5.76, 13.65], [-0.46, 3.12, 14.17], [0.5, 0.79, 15.16], [0.47, 5.14, 16.03], [1.41, 2.72, 16.78], [2.32, 0.27, 17.68], [-0.43, 4.66, 18.53], [0.49, 2.23, 19.34], [0.48, 6.61, 20.2], [1.4, 4.17, 21.08], [2.32, 1.74, 21.86], [-0.44, 6.1, 22.74], [0.45, 3.71, 23.71], [0.42, 12.93, 2.15], [0.43, 8.57, 3.02], [-0.49, 10.98, 3.78], [-1.41, 13.43, 4.67], [1.34, 9.03, 5.51], [0.42, 11.46, 6.33], [0.44, 7.07, 7.19], [-0.47, 9.51, 8.06], [-1.4, 11.94, 8.86], [1.38, 7.56, 9.74], [0.49, 9.96, 10.7], [-0.52, 12.39, 11.27], [-0.42, 7.99, 12.34], [0.46, 12.52, 13.62], [-1.34, 10.01, 14.1], [-0.45, 7.64, 15.16], [-0.44, 11.98, 16.03], [0.48, 9.57, 16.79], [1.4, 7.12, 17.68], [-1.34, 11.5, 18.52], [-0.43, 9.07, 19.34], [-0.43, 13.46, 20.2], [0.48, 11.02, 21.08], [1.41, 8.59, 21.86], [-1.36, 12.95, 22.74], [-0.47, 10.55, 23.71], [3.17, 12.93, 2.15], [3.18, 8.57, 3.02], [2.25, 10.98, 3.78], [1.34, 13.42, 4.67], [4.08, 9.03, 5.52], [3.17, 11.46, 6.33], [3.18, 7.07, 7.2], [2.27, 9.51, 8.07], [1.35, 11.94, 8.85], [4.12, 7.57, 9.74], [3.23, 9.97, 10.7], [2.22, 12.39, 11.26], [2.32, 7.99, 12.34], [3.2, 12.5, 13.62], [1.41, 10.0, 14.11], [2.32, 7.66, 15.19], [2.3, 11.98, 16.03], [3.23, 9.57, 16.79], [4.15, 7.12, 17.69], [1.4, 11.51, 18.53], [2.32, 9.07, 19.34], [2.31, 13.46, 20.2], [3.22, 11.01, 21.08], [4.15, 8.59, 21.86], [1.39, 12.95, 22.74], [2.28, 10.55, 23.71], [5.91, 12.93, 2.15], [5.92, 8.57, 3.02], [5.0, 10.98, 3.77], [4.08, 13.42, 4.67], [6.83, 9.03, 5.51], [5.92, 11.46, 6.33], [5.92, 7.07, 7.19], [5.01, 9.51, 8.07], [4.09, 11.93, 8.85], [6.87, 7.58, 9.73], [5.97, 9.96, 10.69], [4.97, 12.39, 11.27], [5.07, 7.98, 12.33], [5.94, 12.51, 13.63], [4.16, 9.98, 14.11], [5.06, 7.63, 15.17], [5.04, 11.99, 16.03], [5.98, 9.57, 16.78], [6.9, 7.12, 17.68], [4.15, 11.51, 18.53], [5.06, 9.07, 19.34], [5.06, 13.46, 20.2], [5.97, 11.01, 21.08], [6.9, 8.59, 21.86], [4.13, 12.95, 22.74], [5.02, 10.55, 23.71], [1.73, 4.33, 12.26]], "top_of_the_easiest_route_A": [[-3.21, 8.04, 0.61], [-1.44, 10.57, 1.1], [-2.21, 8.12, 24.26], [-2.31, 12.56, 25.34], [0.45, 1.2, 0.61], [2.22, 3.72, 1.1], [1.45, 1.27, 24.26], [1.35, 5.72, 25.34], [-0.47, 8.04, 0.61], [1.3, 10.57, 1.1], [0.53, 8.12, 24.26], [0.43, 12.56, 25.34], [2.28, 8.04, 0.61], [4.05, 10.57, 1.1], [3.28, 8.12, 24.26], [3.18, 12.56, 25.34], [5.02, 8.04, 0.61], [6.79, 10.57, 1.1], [6.02, 8.12, 24.26], [5.92, 12.56, 25.34], [-2.32, 12.93, 2.15], [-2.31, 8.57, 3.01], [-3.24, 10.99, 3.77], [-4.16, 13.43, 4.67], [-1.41, 9.04, 5.51], [-2.32, 11.47, 6.33], [-2.31, 7.08, 7.19], [-3.23, 9.52, 8.05], [-4.15, 11.95, 8.83], [-1.39, 7.57, 9.73], [-2.26, 9.98, 10.65], [-3.27, 12.43, 11.26], [-3.12, 7.91, 12.33], [-2.28, 12.52, 13.62], [-4.07, 10.02, 14.2], [-3.17, 7.63, 15.16], [-3.18, 11.98, 16.04], [-2.25, 9.56, 16.8], [-1.34, 7.11, 17.68], [-4.08, 11.5, 18.54], [-3.16, 9.07, 19.35], [-3.17, 13.45, 20.21], [-2.26, 11.01, 21.09], [-1.33, 8.58, 21.86], [-4.1, 12.95, 22.74], [-3.21, 10.55, 23.71], [1.34, 6.08, 2.15], [1.35, 1.73, 3.01], [0.42, 4.14, 3.77], [-0.5, 6.59, 4.66], [2.25, 2.19, 5.5], [1.34, 4.63, 6.32], [1.34, 0.23, 7.18], [0.42, 2.67, 8.02], [-0.49, 5.1, 8.84], [2.28, 0.71, 9.69], [1.36, 3.14, 10.59], [0.39, 5.57, 11.27], [0.48, 1.12, 12.33], [1.38, 5.73, 13.64], [-0.42, 3.15, 14.16], [0.5, 0.78, 15.16], [0.48, 5.12, 16.04], [1.4, 2.71, 16.83], [2.33, 0.26, 17.69], [-0.42, 4.66, 18.53], [0.49, 2.22, 19.35], [0.49, 6.61, 20.21], [1.4, 4.16, 21.09], [2.33, 1.74, 21.86], [-0.44, 6.1, 22.74], [0.45, 3.7, 23.71], [0.42, 12.93, 2.15], [0.43, 8.57, 3.01], [-0.5, 10.99, 3.77], [-1.41, 13.43, 4.66], [1.33, 9.04, 5.51], [0.42, 11.47, 6.33], [0.43, 7.08, 7.19], [-0.48, 9.52, 8.06], [-1.4, 11.95, 8.84], [1.35, 7.58, 9.73], [0.46, 9.98, 10.69], [-0.52, 12.41, 11.26], [-0.43, 7.99, 12.34], [0.47, 12.53, 13.61], [-1.27, 10.0, 14.16], [-0.42, 7.62, 15.17], [-0.43, 11.97, 16.03], [0.5, 9.56, 16.8], [1.41, 7.11, 17.69], [-1.33, 11.5, 18.53], [-0.42, 9.07, 19.35], [-0.42, 13.45, 20.21], [0.49, 11.01, 21.08], [1.41, 8.58, 21.86], [-1.36, 12.94, 22.74], [-0.47, 10.55, 23.71], [3.17, 12.93, 2.15], [3.18, 8.57, 3.01], [2.25, 10.99, 3.77], [1.33, 13.43, 4.66], [4.08, 9.04, 5.51], [3.16, 11.47, 6.33], [3.17, 7.09, 7.19], [2.26, 9.52, 8.07], [1.34, 11.94, 8.85], [4.1, 7.58, 9.74], [3.21, 9.97, 10.7], [2.23, 12.41, 11.26], [2.32, 7.99, 12.34], [3.21, 12.5, 13.62], [1.44, 9.99, 14.11], [2.33, 7.63, 15.17], [2.31, 11.98, 16.03], [3.24, 9.56, 16.79], [4.16, 7.11, 17.69], [1.41, 11.5, 18.53], [2.32, 9.07, 19.35], [2.32, 13.45, 20.21], [3.23, 11.01, 21.08], [4.16, 8.58, 21.86], [1.39, 12.94, 22.74], [2.28, 10.55, 23.71], [5.91, 12.93, 2.15], [5.92, 8.57, 3.01], [4.99, 10.99, 3.77], [4.08, 13.43, 4.66], [6.82, 9.04, 5.51], [5.91, 11.47, 6.32], [5.91, 7.08, 7.19], [5.0, 9.52, 8.06], [4.09, 11.94, 8.84], [6.85, 7.58, 9.72], [5.96, 9.97, 10.68], [4.98, 12.37, 11.26], [5.08, 7.99, 12.34], [5.96, 12.51, 13.62], [4.17, 9.98, 14.11], [5.06, 7.61, 15.16], [5.05, 11.98, 16.03], [5.98, 9.56, 16.79], [6.9, 7.11, 17.68], [4.15, 11.5, 18.53], [5.07, 9.07, 19.35], [5.06, 13.45, 20.21], [5.97, 11.01, 21.09], [6.9, 8.58, 21.86], [4.13, 12.95, 22.74], [5.02, 10.55, 23.71], [2.46, 2.95, 12.22]]}, "run_times": ["search for forms and paths on the learned potential PET-MAD, 19 runs (128 to 151 atoms): 3 to 442 s each on 8 vCPUs (AMD EPYC, Intel Xeon).", "search for forms and paths on the learned potential PET-MAD (151 atoms): 3,446 s on 16 vCPUs (AMD EPYC).", "force constants on the learned potential PET-MAD, from which DFT's optimiser starts, 15 runs (150 to 151 atoms): 36 to 118 s each on 8 vCPUs (AMD EPYC, Intel Xeon).", "r²SCAN relaxations of forms, paths and saddles in the DFT code, 19 runs (150 to 151 atoms): 12 to 189 s each on one H100.", "r²SCAN single point, with a search for lower electronic states, in the DFT code, 20 runs (128 to 151 atoms): 38 to 51 s each on one H100.", "PBEsol stresses of the perfect crystal, for its lattice, in the DFT code (1 atoms): 4 s on 16 vCPUs (AMD EPYC).", "PBEsol single point, with a search for lower electronic states, in the DFT code, 8 runs (129 to 151 atoms): 16 to 34 s each on one H100.", "RPBE stresses of the perfect crystal, for its lattice, in the DFT code (1 atoms): 5 s on 16 vCPUs (AMD EPYC).", "RPBE single point, with a search for lower electronic states, in the DFT code, 8 runs (129 to 151 atoms): 18 to 29 s each on one H100.", "r²SCAN relaxations of forms, paths and saddles in the DFT code, 3 runs (128 to 129 atoms): 402 to 772 s each on 8 vCPUs (AMD EPYC 9755).", "PBEsol single point, with a search for lower electronic states, in the DFT code, 2 runs (128 atoms): 151 to 224 s each on 16 vCPUs (Intel Xeon, Intel Xeon 6975P-C).", "RPBE single point, with a search for lower electronic states, in the DFT code, 2 runs (128 atoms): 161 to 292 s each on 16 vCPUs (Intel Xeon, Intel Xeon 6975P-C).", "r²SCAN single point, with a search for lower electronic states, in the DFT code (128 atoms): 710 s on 16 vCPUs (Intel Xeon)."]}